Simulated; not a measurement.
{"formula": "LaI3", "space_group": "Cmcm", "property": "infrared spectrum", "method": {"name": "r²SCAN+rVV10, from the harmonic vibrations at Γ and the Born charges, with the response to a field in r²SCAN", "program": "dft", "known_error": "In our tests of r²SCAN on 200 measured infrared and Raman lines of 41 crystals, half of the frequencies were within 1.6% and nine in ten within 7%, soft ones worst, but no intensity was compared with a measurement."}, "notes": ["By symmetry, the optical modes are 4Ag + 3B1g + B2g + 4B3g, seen in Raman spectra alone; 3B1u + 3B2u + 2B3u, seen in infrared spectra alone; and Au, seen in neither.", "Only a few kinds of bond are examined in naming a mode's motion, so it may also stretch others.", "The lines are at their harmonic, transverse frequencies. Stability away from Γ wasn't calculated. Intensities are areas, averaged over directions and for a mole of the formula as it's written. A relative one has the largest as 100, and is null where symmetry forbids the line. Brackets give the direction of the field that is absorbed. Only the main shares of the kinetic energy are given.", "The values leave out spin–orbit coupling.", "The remaining notes are on the crystal's structure and ground state.", "The gap of a halide in r²SCAN+rVV10 is typically 25 to 35% too narrow, by our tests.", "With spin–orbit coupling a gap in r²SCAN+rVV10 is usually too narrow, so it needn't be nearer the real one than the gap without."], "structure": {"cell": {"a": 4.43, "b": 14.004, "c": 10.072}, "sites": [["La", "4c", 0, 0.243, 0.25], ["I", "4c", 0, 0.5789, 0.25], ["I", "8f", 0, 0.144, 0.5645]], "relaxed_in": "r²SCAN+rVV10", "starting_structure": "a calculated one from the Materials Project"}, "values": {"infrared_active_lines": 8, "strongest_line_cm-1": 110, "its_intensity_km_per_mol": 214, "total_intensity_km_per_mol": 442, "highest_polar_longitudinal_frequency_cm-1": 160, "lines": [{"frequency_cm-1": 45, "symmetry": "Ag", "relative_intensity": null, "raman_active": true, "kinetic_energy": "I 58%, La 42%"}, {"frequency_cm-1": 49, "symmetry": "B3g", "relative_intensity": null, "raman_active": true, "kinetic_energy": "I 95%"}, {"frequency_cm-1": 54, "symmetry": "B1g", "relative_intensity": null, "raman_active": true, "kinetic_energy": "I 56%, La 44%"}, {"frequency_cm-1": 56, "symmetry": "B1u (∥ c)", "relative_intensity": 2, "raman_active": false, "kinetic_energy": "I 99%"}, {"frequency_cm-1": 64, "symmetry": "Au", "relative_intensity": null, "raman_active": false, "kinetic_energy": "I 100%"}, {"frequency_cm-1": 72, "symmetry": "B1u (∥ c)", "relative_intensity": 14, "raman_active": false, "kinetic_energy": "I 73%, La 27%"}, {"frequency_cm-1": 73, "symmetry": "B3g", "relative_intensity": null, "raman_active": true, "kinetic_energy": "I 74%, La 26%"}, {"frequency_cm-1": 78, "symmetry": "B1g", "relative_intensity": null, "raman_active": true, "kinetic_energy": "I 100%"}, {"frequency_cm-1": 81, "symmetry": "B3g", "relative_intensity": null, "raman_active": true, "kinetic_energy": "I 100%"}, {"frequency_cm-1": 83, "symmetry": "B2g", "relative_intensity": null, "raman_active": true, "kinetic_energy": "I 100%"}, {"frequency_cm-1": 86, "symmetry": "B3u (∥ a)", "relative_intensity": 0, "raman_active": false, "kinetic_energy": "I 99%"}, {"frequency_cm-1": 88, "symmetry": "B2u (∥ b)", "relative_intensity": 0, "raman_active": false, "kinetic_energy": "I 94%"}, {"frequency_cm-1": 99, "symmetry": "Ag", "relative_intensity": null, "raman_active": true, "kinetic_energy": "I 94%"}, {"frequency_cm-1": 109, "symmetry": "Ag", "relative_intensity": null, "raman_active": true, "kinetic_energy": "I 99%"}, {"frequency_cm-1": 110, "symmetry": "B3u (∥ a)", "relative_intensity": 100, "raman_active": false, "kinetic_energy": "La 72%, I 28%", "motion": "stretches La–I"}, {"frequency_cm-1": 114, "symmetry": "B1g", "relative_intensity": null, "raman_active": true, "kinetic_energy": "La 56%, I 44%", "motion": "stretches La–I"}, {"frequency_cm-1": 114, "symmetry": "B1u (∥ c)", "relative_intensity": 59, "raman_active": false, "kinetic_energy": "I 55%, La 45%", "motion": "stretches La–I"}, {"frequency_cm-1": 118, "symmetry": "B2u (∥ b)", "relative_intensity": 0, "raman_active": false, "kinetic_energy": "I 100%"}, {"frequency_cm-1": 135, "symmetry": "Ag", "relative_intensity": null, "raman_active": true, "kinetic_energy": "La 51%, I 49%", "motion": "stretches La–I"}, {"frequency_cm-1": 136, "symmetry": "B3g", "relative_intensity": null, "raman_active": true, "kinetic_energy": "La 68%, I 32%", "motion": "stretches La–I"}, {"frequency_cm-1": 144, "symmetry": "B2u (∥ b)", "relative_intensity": 30, "raman_active": false, "kinetic_energy": "La 67%, I 33%", "motion": "stretches La–I"}]}, "ground_state": {"method": "r²SCAN+rVV10", "program": "dft", "energy_above_hull_meV_per_atom": 0, "magnetic_order": "none"}, "notes_on_the_results": {"notes": ["The Born charges, as means over directions and each element's atoms, are 3.77 for La and −1.26 for I. A line's dipole needn't follow from the mean Born charges, since their principal values run from 2.58 to 4.72 for La and from −1.90 to −0.59 for I."]}, "run_times": {"this_property": ["r²SCAN+rVV10 finite-difference Γ-point phonons with their ground state (8 atoms, 48 k-points): 32 s on 16 vCPUs (AMD EPYC).", "r²SCAN DFPT permittivity and Born charges with their ground state (8 atoms, 48 k-points, further k-points of its own for the field's response): 17 s on 16 vCPUs (AMD EPYC).", "Together these used 13 vCPU-minutes."]}}